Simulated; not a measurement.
{"formula": "Cr2Se3", "space_group": "P-1", "property": "plasma frequency and Fermi velocity", "method": {"name": "r²SCAN", "program": "The DFT code and BoltzTraP2 26.3.1", "known_error": "In our tests on 28 metals, its plasma frequencies missed the measured ones by 13% in the median and were mostly too high, most of all in the magnets Fe and FeSn, at 1.7 and 2.6 times the measured."}, "notes": ["BoltzTraP2 interpolated the bands from 2114 irreducible k-points. The sums over the Fermi surface are at 300 K, without spin–orbit coupling. The plasma frequency is Drude's, unscreened. All electrons are taken to have one mean free path λ, which isn't calculated. Correlations that make electrons heavier are left out.", "These are the figures of the magnetic order that is given, and can change much with that order.", "The remaining notes are on the crystal's structure and ground state.", "r²SCAN can give a metal moments that are too large, or that the real one lacks, and can choose the wrong order.", "r²SCAN's large moments on Cr made several metals' volumes over 5% too large in our tests."], "caution": "Some of these results are doubtful; see the notes after them.", "structure": {"cell": {"a": 6.961, "b": 7.308, "c": 8.612, "alpha": 89.61, "beta": 75.84, "gamma": 73.88}, "sites": [["Cr", "2i", 0.0266, 0.2502, 0.0016], ["Cr", "2i", 0.3201, 0.4072, 0.653], ["Cr", "2i", 0.3309, 0.6699, 0.1698], ["Cr", "2i", 0.3429, 0.9253, 0.657], ["Se", "2i", 0.0433, 0.9773, 0.1884], ["Se", "2i", 0.0568, 0.4941, 0.1931], ["Se", "2i", 0.2823, 0.1764, 0.4686], ["Se", "2i", 0.2913, 0.6818, 0.4713], ["Se", "2i", 0.3761, 0.6515, 0.8595], ["Se", "2i", 0.3955, 0.1527, 0.8521]], "relaxed_in": "r²SCAN", "starting_structure": "a calculated one from the Alexandria database"}, "values": {"plasma_frequency_eV": 0.48, "rms_fermi_velocity_1e5_m_per_s": 2.07, "resistivity_times_mean_free_path_1e-16_ohm_m2": 481, "lowest_plasma_frequency_eV": 0.31, "highest_plasma_frequency_eV": 0.64, "resistivity_times_mean_free_path_along_best_axis_1e-16_ohm_m2": 286, "resistivity_times_mean_free_path_along_worst_axis_1e-16_ohm_m2": 950, "spin_polarisation_of_current_percent": 100}, "ground_state": {"method": "r²SCAN", "program": "dft", "energy_above_hull_meV_per_atom": 8, "magnetic_order": "ferromagnetic"}, "notes_on_the_results": {"notes": ["The plasma frequency is 0.64 eV at 16° from [01−1], 0.42 at 17° from a and 0.31 at 15° from [011], with a root mean square of 0.48.", "The resistivity times λ is 286 × 10⁻¹⁶ Ω m² at 15° from [01−1], 595 at 17° from a and 950 at 15° from [011], with a harmonic mean of 481.", "The mean plasma frequency is 0.48 eV for the majority spin and 0.00 eV for the minority spin, which add in squares. In these sums the two spins have 0.04 and 0.00 states per eV and atom. With one relaxation time, the current's spin polarisation is 100%, in favour of the majority spin.", "In this method it has few carriers, whose number rests on a slight overlap of the bands, so these figures are only rough.", "The remaining notes are on the crystal's structure and ground state.", "The crystal lies 8 meV per atom above another structure of this formula, a measured one (COD 1527062) in space group R-3.", "The ground state's bands, in r²SCAN, touch or overlap only slightly, and that functional can close a real gap."]}, "run_times": {"this_property": ["r²SCAN single point with band energies, 15 runs (20 atoms, 320 k-points, spin-polarised): from 2.3 min (bands at 254 k-points) to 4.7 min (bands at 302 k-points) on 16 vCPUs, summing to 45 min.", "BoltzTraP2, band interpolation and Boltzmann transport, 4 runs (20 atoms, 9 bands): from 2 s (100 irreducible k-points) to 19 s (2,114 irreducible k-points) on 4 vCPUs (Intel Xeon), summing to 28 s.", "Together these used 12 vCPU-hours."]}}